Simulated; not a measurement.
{"formula": "ZnMnO2", "space_group": "I-42d", "property": "magnetocrystalline anisotropy and orbital moments", "method": {"name": "r²SCAN with spin–orbit coupling, in the projected form, by second variation, without the spins' canting", "program": "dft", "known_error": "On insulators with first-row d³ or high-spin d⁵ ions in our tests, it missed the measured anisotropy by up to 0.35 meV per magnetic atom. On eight of those in the DFT code, second variation missed by up to 0.13 meV, which was half of that crystal's measured value, and gave the wrong sign for one with a tiny anisotropy. r²SCAN has no unique form for spins that can tilt. On 60 random magnets with small cells, in the DFT code but with older PAW data and coarser k-meshes, the spin–orbit part in its multicollinear form, which we trust less, differed from the projected form's by a median of 21%, and had the other sign for 6."}, "notes": ["In the calculated order, spins are opposed in all of the Mn–Mn pairs at 3.27 Å and in none at 4.67 Å. The real crystal's pattern can be another.", "Spin–orbit coupling is added to the collinear state by second variation. In r²SCAN the spin moments within atomic spheres are Mn ±3.95 μB. This calculation leaves out the U, so its moments and gap differ from the ground state's. Without spin–orbit coupling, and on a rough k-mesh, the gap is about 0.8 eV.", "The anisotropy is for 0 K, and includes the dipolar energy.", "The remaining notes are on the crystal's structure and ground state.", "In our tests on oxides of divalent Mn or Ni, the gap in r²SCAN with a U was mostly too narrow, by up to 1.8 eV.", "r²SCAN+U can choose the wrong magnetic order, or give one to a crystal that really has none."], "caution": "Some of these results are doubtful; see the notes after them.", "structure": {"cell": {"a": 4.67, "c": 9.179}, "sites": [["Zn", "4a", 0, 0, 0], ["Mn", "4b", 0, 0, 0.5], ["O", "8d", 0.2356, 0.25, 0.125]], "relaxed_in": "r²SCAN+U (U = 1.7 eV on Mn)", "starting_structure": "a calculated one from the Open Quantum Materials Database"}, "values": {"anisotropy_constant_MJ_per_m3": -0.092, "anisotropy_energy_meV_per_magnetic_atom": -0.029, "easy_plane_at_right_angles_to": "c", "direction_is_clear_of_the_known_error": false}, "ground_state": {"method": "r²SCAN+U", "program": "dft", "energy_above_hull_meV_per_atom": 15, "magnetic_order": "antiferromagnetic"}, "notes_on_the_results": {"notes": ["The spins come out lying in the plane at right angles to c. Along c they cost 0.0288 meV per magnetic atom more, so K = −0.092 MJ/m³, to within about 0.001 from the k-points and their smearing. K is less than semilocal functionals usually miss by in an insulator, so which direction is easier isn't settled.", "In meV per magnetic atom, the energy along a less that along c is made of +0.013 from spin–orbit coupling in second variation and −0.042 from the dipolar fields between the atoms (without a sample's shape). Half the change in each element's spin–orbit energy is Zn +0.003, Mn +0.009, O +0.001. That splits what two elements cause together equally between them, and would add up to the first part if second order were exact.", "Orbital moments projected on orthogonalised (Löwdin) atomic orbitals are all under 0.002 μB.", "The dipolar part is summed over the spin density of the run without spin–orbit coupling. It leaves out each atom's field on itself, taking an atom to be all the points that lie nearest to it. With touching spheres as the atoms, it would be −0.038 meV per magnetic atom, in place of −0.042.", "In its projected form, r²SCAN sees the spin density only along the direction that is being tested, so a tilt of the spins away from that direction has no exchange field. Symmetry lets the spins cant when they lie along some of these directions. The projected form leaves out the energy of that canting, which can exceed the whole anisotropy, and reverse its sign. Second variation in the multicollinear form, which includes canting but can also give an ion a false anisotropy, above all one of spin ½, would make the whole energy along a less that along c −0.0302 meV per magnetic atom, in place of −0.0288.", "The finest k-mesh has 1,176 points, with a smearing of 0.05 eV. The directions are compared by their free energies at that smearing. The PAW data and the cutoff, of 594 eV, are the defaults of the DFT code."]}, "run_times": {"this_property": ["r²SCAN single point, 2 runs (8 atoms, spin-polarised): 13 s (147 k-points) and 14 s (5×5×5 k-mesh) on 4 vCPUs (Intel Xeon).", "NumPy and SciPy, dipolar sum over the spin density: 5 s on 4 vCPUs (Intel Xeon).", "r²SCAN single point with force-theorem magnetic anisotropy, continued from the converged state, 2 runs (8 atoms, 147 k-points, 1,176-point k-mesh for the non-self-consistent bands, spin-polarised): 1.8 to 2.4 min each on 4 vCPUs (Intel Xeon).", "Together these used 19 vCPU-minutes."]}}